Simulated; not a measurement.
{"formula": "Bi2Te3", "space_group": "R-3m", "property": "a dopant's or impurity's charge states, levels and formation energy", "of": {"defect": "Cd on Bi's site"}, "series": ["Guests on Bi's site in Bi2Te3 (R-3m)", "Cd on Bi's site in different crystals"], "results": {"r²SCAN+rVV10": {"method": {"name": "r²SCAN+rVV10 supercell at one k-point, searched from several starting structures in PBEsol, corrected for its size, and set against HSE06's band edges, with the energies of the states that are stable or nearly so from a larger supercell of 95 atoms at four k-points", "program": "VASP 6.6.1 for the supercells and the alignment of the band edges, and our DFT code for the host's permittivities, gap in HSE06 and competing phases, with our own scripts for the search, the relaxations and the size correction", "known_error": "As it's run here, 23 levels of single acceptors were 0.20 eV from measured ones on average, or 48% of their mean depth, and mostly too deep. It gave no value for 1 more, which may be the harder ones. For impurities of all sorts it missed our pass mark in Ge, since it lacked over a fifth of the levels and it often mistook the change from one guest to another: 29 levels were 24% of the gap off on average, and mostly too high. The tests of the method as it's run here weren't blind: the calculation, and our rules for which values count, were refined after results on those cases had been seen, though nothing was fitted to them. With earlier builds and no larger supercell, a blind test missed our pass mark on 15 acceptors, whose depths were 0.20 eV from measured ones on average (75% of the mean depth), and mostly too large. Formation energies were checked only for 8 interstitial 3d metals in Si, and were 0.43 eV (16%) from measured ones on average, and mostly too low.", "formation_energies": "They are VASP's, all lowered by 0.01 eV, which is our DFT code's difference from it on single points at a charge of −1, each with its own elements. That is because VASP's PAW files here are lighter."}, "values": {"host_band_gap_in_HSE06_eV": 0.84, "stable_charges": [0, -1], "transition_levels": [{"charges": "0/-1", "rests_on": "a hydrogen-like model with r²SCAN's band mass", "above_valence_band_eV": 0.0, "below_conduction_band_eV": 0.84, "kind": "shallow acceptor"}], "formation_energy_with_fermi_level_at_valence_band_top_eV": {"0": 0.69, "-1": 0.69}, "formation_energy_with_fermi_level_in_mid_gap_eV": 0.27, "growth_for_these_energies": {"favours_the_defect": "most", "chemical_potentials_from_elements_at_0_K_eV": {"Cd": -1.03, "Bi": -0.67}, "in_equilibrium_with": ["elemental Te", "solid CdTe from the Materials Project"]}}, "bader_charges": {"method": "Bader's partition of r²SCAN+rVV10's density in our DFT code, on VASP's structures and spins, in units of e. They are usually much smaller than formal charges.", "by_the_cell's_charge": {"−1": {"guest": 0.64, "atom_that_it_replaces": 0.74, "nearest_neighbours": [{"element": "Te", "count": 6, "mean_charge": -0.57, "in_the_perfect_crystal": -0.54}]}}}, "second_code": {"method": "Our DFT code repeated the stable states in r²SCAN+rVV10 as single points on VASP's structures and spins, with its own PAW files and its own energies of the elements. It then searched each for a lower electronic state, with the spin free and the atoms held. The structures, the band edges, any change in a larger supercell and any hydrogen-like estimate are taken from the first calculation, so those aren't checked.", "formation_energy_from_the_elements_in_mid_gap": {"VASP_eV": -0.07, "dft_eV": -0.09}, "search_by_charge": {"−1": "It found no state more than 0.05 eV lower."}}}, "HSE06": {"method": {"name": "HSE06 supercell at one k-point, with the atoms relaxed from where r²SCAN+rVV10 left them after a search in PBEsol, and corrected for its size, with r²SCAN+rVV10's changes of energy in a larger supercell of 95 atoms at four k-points", "program": "Our DFT code, after the semilocal runs in VASP 6.6.1, with our own scripts for the search, the relaxations and the size correction", "known_error": "As it's run here, 22 levels of single acceptors were 0.12 eV from measured ones on average, or 29% of their mean depth. It gave no value for 2 more, which may be the harder ones. For impurities of all sorts it missed our pass mark in Ge, since it lacked over a fifth of the levels and it often mistook the change from one guest to another: 30 levels were 24% of the gap off on average, and mostly too high. The tests of the method as it's run here weren't blind: the calculation, and our rules for which values count, were refined after results on those cases had been seen, though nothing was fitted to them."}, "values": {"host_band_gap_eV": 0.86, "stable_charges": [0, -1], "transition_levels": [{"charges": "0/-1", "rests_on": "a hydrogen-like model with r²SCAN's band mass", "above_valence_band_eV": 0.0, "below_conduction_band_eV": 0.86, "kind": "shallow acceptor"}]}}, "DD-RSH-CAM": {"method": {"name": "DD-RSH-CAM supercell at one k-point, with the atoms relaxed from where r²SCAN+rVV10 left them after a search in PBEsol, and corrected for its size, with r²SCAN+rVV10's changes of energy in a larger supercell of 95 atoms at four k-points", "program": "Our DFT code, after the semilocal runs in VASP 6.6.1, with our own scripts for the search, the relaxations and the size correction", "known_error": "As it's run here, 20 levels of single acceptors were 0.53 eV from measured ones on average, or 122% of their mean depth, and mostly too deep. We count that as a miss. It gave no value for 4 more, which may be the harder ones. For impurities of all sorts it missed our pass mark in Ge, since it lacked over a fifth of the levels and it often mistook the change from one guest to another: 30 levels were 23% of the gap off on average, and mostly too high. The tests of the method as it's run here weren't blind: the calculation, and our rules for which values count, were refined after results on those cases had been seen, though nothing was fitted to them."}, "values": {"host_band_gap_eV": 0.7, "stable_charges": [0, -1], "transition_levels": [{"charges": "0/-1", "rests_on": "a hydrogen-like model with r²SCAN's band mass", "above_valence_band_eV": 0.0, "below_conduction_band_eV": 0.7, "kind": "shallow acceptor"}]}}}, "formation_energy_from_the_elements_in_mid_gap": {"about": "The guest comes from its element at 0 K, and any atom that it replaces returns to its own, so no compound limits their chemical potentials. The Fermi level is in the middle of HSE06's gap, and each method has its own lowest charge there. The elements have r²SCAN's structures and magnetic orders in each method, but for weak moments and moves worth under 0.05 eV, and any change that r²SCAN found in a larger supercell is added in each. Unless it's noted otherwise, the r²SCAN and rev-vdW-DF2 values are VASP's, shifted by our DFT code's difference from it on single points in r²SCAN. The HSE06 value comes from the same code and supercells as its levels, with no dispersion forces. The rev-vdW-DF2 value comes from single points in VASP on r²SCAN's structures and spins, at each charge within 0.5 eV of the lowest in r²SCAN. HSE06's and rev-vdW-DF2's formation energies haven't been checked against measurements.", "r²SCAN+rVV10": {"program": "VASP, shifted towards our DFT code", "charge": -1, "energy_eV": -0.09}, "HSE06": {"program": "our DFT code", "charge": -1, "energy_eV": -0.16, "by_charge_with_fermi_level_at_valence_band_top_eV": {"−1": 0.27}}, "rev-vdW-DF2": {"program": "VASP, shifted towards our DFT code", "charge": -1, "energy_eV": 0.11}, "agreement": {"on_the_sign": "they disagree", "spread_eV": 0.27, "spread_as_percent_of_the_mean_size": 225}}, "explaining_quantities": {"about": "These are for the first supercell, and the charges that came out stable, except those whose energy is only an estimate. Each functional relaxes from the last one's structure, and stops once it's predicted to gain under 8 meV more (16 in r²SCAN, after its first step), so distances may be a few hundredths of an Å off its own minimum, or still the last one's. One k-point can split bonds that should be equal, by as much as 6% for a soft centre in a narrow gap, and so a splitting of that size doesn't show a real distortion. A guest's move off its site may be false too. Orbitals are Kohn–Sham ones at the supercell's one k-point, which misses the band edges, and count from that functional's own valence-band top with no correction for the cell's charge, so they aren't transition levels. The nearest atoms needn't all be bonded.", "host_band_edges_on_r²SCAN+rVV10's_structure_with_the_mean_potentials_aligned": {"r²SCAN+rVV10": {"valence_band_top_eV": 0.0, "conduction_band_bottom_eV": 0.66}, "HSE06": {"valence_band_top_eV": -0.18, "conduction_band_bottom_eV": 0.66}}, "host_static_permittivity_in_r²SCAN_principal_values": [23.5, 102.9, 102.9], "r²SCAN+rVV10": {"moments_and_shares": "within VASP's atomic spheres", "nearest_atoms_of_the_replaced_atom_Å": {"Te": [3.05, 3.08, 3.11, 3.25, 3.27, 3.28]}, "by_charge": {"-1": {"no_atom_moved_in_this_functional": true, "nearest_atoms_Å": {"Te": [2.92, 2.93, 2.95, 3.09, 3.33, 3.45]}, "guest_off_its_site_Å": 0.2, "largest_move_of_a_host_atom_Å": 0.2, "the_cell's_moment_μB": 0, "highest_filled_orbital": {"eV": -0.31, "percent_on_the_guest": 0}, "lowest_empty_orbital": {"eV": 1.17, "percent_on_the_guest": 7}}}}, "HSE06": {"moments_and_shares": "Hirshfeld's and Voronoi's, in our DFT code", "nearest_atoms_of_the_replaced_atom_Å": {"Te": [3.05, 3.07, 3.09, 3.25, 3.27, 3.27]}, "by_charge": {"-1": {"nearest_atoms_Å": {"Te": [2.93, 2.94, 2.96, 3.1, 3.36, 3.46]}, "guest_off_its_site_Å": 0.21, "largest_move_of_a_host_atom_Å": 0.19, "the_cell's_moment_μB": 0, "highest_filled_orbital": {"eV": -0.29, "percent_on_the_guest": 1}, "lowest_empty_orbital": {"eV": 1.46, "percent_on_the_guest": 4}}}}, "DD-RSH-CAM": {"moments_and_shares": "Hirshfeld's and Voronoi's, in our DFT code", "nearest_atoms_of_the_replaced_atom_Å": {"Te": [3.05, 3.08, 3.11, 3.25, 3.27, 3.28]}, "by_charge": {"-1": {"nearest_atoms_Å": {"Te": [2.94, 2.95, 2.97, 3.11, 3.36, 3.46]}, "guest_off_its_site_Å": 0.2, "largest_move_of_a_host_atom_Å": 0.18, "the_cell's_moment_μB": 0, "highest_filled_orbital": {"eV": -0.33, "percent_on_the_guest": 1}, "lowest_empty_orbital": {"eV": 1.27, "percent_on_the_guest": 6}}}}}, "structure": {"host": {"relaxed_in": "r²SCAN+rVV10", "relaxed_by": "our DFT code", "cell": {"a": 4.395, "c": 31.38}, "sites": [["Bi", "6c", 0, 0, 0.3984], ["Te", "3a", 0, 0, 0], ["Te", "6c", 0, 0, 0.2137]], "starting_structure": "a measured one from the Crystallography Open Database"}, "defect_in_r²SCAN+rVV10": {"supercell_vectors_Å": [[-10.987, 3.806, 0.0], [-2.197, 6.344, -10.46], [-2.197, -8.881, -10.46]], "the_16_nearest_atoms_from_the_guest_by_charge_Å": {"-1": [["Te", 0.04, 2.51, 1.48], ["Te", -2.17, -1.23, 1.54], ["Te", 2.23, -1.19, 1.52], ["Te", 0.06, -2.25, -2.12], ["Te", -2.09, 1.37, -2.21], ["Te", 2.25, 1.4, -2.22], ["Bi", -2.13, -3.69, -0.17], ["Bi", -4.3, 0.08, -0.17], ["Bi", 2.27, -3.68, -0.15], ["Bi", 4.43, 0.09, -0.16], ["Bi", -2.14, 3.88, -0.15], ["Bi", 2.23, 3.86, -0.18], ["Bi", -2.1, -1.1, -4.25], ["Bi", 2.28, -1.13, -4.27], ["Te", 0.09, -2.36, 4.42], ["Bi", 0.07, 2.66, -4.26]]}}}, "notes": {"on all the methods": ["Charges from +1 to −1 were calculated, in a supercell of 50 atoms whose images lie 11.6 Å apart. There, at one mean-value k-point, away from Γ, VASP relaxed 27 defect structures with PBEsol, and then, with r²SCAN+rVV10, the best at each charge that the defect held. A relaxation stops, often at its first step in the second functional, once it is predicted to gain under 4 meV more in the first or 8 meV in the second (16 after its first step), and that gain is counted. One that runs out of steps may have up to 50 meV left. The size correction (after Kumagai and Oba) uses a static permittivity of 23 to 103 by axis. Of the structures in PBEsol, 4 began from random distortions, at a charge of −1. Where PBEsol left other forms near the best there, the lowest few were relaxed in r²SCAN+rVV10 too. Last, one in PBEsol began from the best structure of a nearby charge. That stage found no clearly lower state that is counted.", "Only the nearest neighbours are listed, so longer bonds may be left out.", "Every value leaves out spin–orbit coupling, which in r²SCAN+rVV10 narrows the host's gap by 0.60 eV (88%).", "The host was relaxed with its symmetry kept. On a coarser k-mesh that both codes took, VASP's gap with the supercell's PAW files differs from our DFT code's in HSE06 by −0.060 eV (−7.1%), and in DD-RSH-CAM by −0.023 eV (−3.4%). The conduction-band bottom is set by our DFT code's gap, so depths below it from VASP's cells would change by as much against VASP's own.", "DD-RSH-CAM's share of exact exchange comes from the electronic permittivity in r²SCAN, and wasn't made self-consistent. Fitted to the screening in the random-phase approximation on r²SCAN's bands, its inverse range is 1.16 Å⁻¹.", "Spin–orbit coupling closes the host's gap in r²SCAN, or nearly does, and may invert its bands, so that gap's change may understate how far the edges move.", "The search can still miss a lower structure. In 91 settled defects of a random sample, twelve further random starting structures at each charge that they held lowered the least energy at some Fermi level by over 0.1 eV in 11, in r²SCAN's first supercell. The median of those falls was 0.4 eV (17% of the gap), and the largest 1.9 eV. Counting unstable charges too, 27 of 424 states fell by over 0.1 eV. This record's values include no such further random structures.", "To scale any error here, 0.1 eV is 12% of this crystal's gap in HSE06. The tests and other runs of ours that the methods' notes cite mostly used earlier builds of the programs."], "on r²SCAN+rVV10": ["Aligned by the mean electrostatic potential, HSE06's valence-band top lies 0.18 eV below r²SCAN+rVV10's, and its conduction-band bottom level with r²SCAN+rVV10's, whose gap is 0.66 eV with the supercell's settings. Unless it is said below, a deep level stays put while those edges move, so its depth changes by that edge's shift.", "With r²SCAN+rVV10, VASP also relaxed the states that are stable or nearly so in a larger supercell, of 95 atoms whose images lie 15.2 Å apart, and corrected them likewise. That changed their energies by −0.13 eV at −1. In that cell they and the perfect crystal were last relaxed with four k-points in place of one, which by itself changed their energies by up to 0.13 eV. The results include those changes, while the structures are the first cell's. Any other charge takes the change of the nearest one that was repeated. Counting from the valence-band top, the first cell alone gave (0/−1) shallow, under 0.01 eV from the valence-band top by a hydrogen-like model. A still larger cell might move the formation energy by up to as much again, either way.", "The level (0/−1) is shallow: no deeper state of its hole was found by a search that began in PBEsol, and a hydrogen-like model with a calculated band mass of 0.22 free-electron masses binds it by under 0.01 eV. No positive state was found to be stable in the gap (though the crossing (+1/−1) lies only 0.35 eV inside the valence band).", "At a charge of −1, it has 6 Te at 2.92 to 3.45 Å, where Bi had 6 Te at 3.06 to 3.26 Å.", "At a charge of +1 it or the atoms near it can rearrange, but the best such structure that was found misses being stable by 0.70 eV where it comes nearest: it has 5 Te at 2.78 to 3.24 Å, where Bi had 6 Te at 3.06 to 3.26 Å (of which 1 Te is now 4.12 Å away), and lies 1.0 Å off the site, and one Te atom has moved 1.2 Å towards the defect's site, and two Te have formed a bond of 2.88 Å.", "With the Fermi level less than 0.15 eV below the conduction-band bottom its energy is below zero, so it would form until it had pushed the Fermi level back.", "The chemical potentials rest on energies at 0 K in r²SCAN+rVV10, by our DFT code, of the elements, the host and any competing phases, each relaxed within its symmetry and searched for lower magnetic states in small cells. Those phases were picked from lists of known and predicted crystals by earlier calculations and learned potentials' estimates, so one may have been missed. Unmeasured cells that seem to be only the host with a little of the guest weren't counted."], "on HSE06": ["Our DFT code then relaxed the perfect cell and three of the defect's structures in HSE06, on the same lattice but without dispersion forces. The perfect cell's atoms moved by up to 0.03 Å, which gained 0.03 eV, and the defect's structures were given the same moves beforehand. The valence-band top and the gap of 0.86 eV are HSE06's by our DFT code for the crystal's own cell, whose atoms were relaxed likewise, but on a k-mesh and with its symmetry kept. That widened the gap by 0.02 eV.", "At each structure's end our DFT code searched for a lower electronic state, with the net spin free. The atoms were held in that search, so it can miss a state that is lower only once they have moved. For the states that count it found none more than 0.03 eV lower.", "With r²SCAN+rVV10, VASP also relaxed the states that are stable or nearly so in a larger supercell, of 95 atoms whose images lie 15.2 Å apart, and corrected them likewise. That changed their energies by −0.13 eV at −1. In that cell they and the perfect crystal were last relaxed with four k-points in place of one, which by itself changed their energies by up to 0.13 eV. HSE06 wasn't run in that cell, and its energies at those charges are given the same changes. Any other charge takes the change of the nearest one that was repeated.", "As the Fermi level rises through the gap, the defect's charge goes from 0 to −1. (0/−1) is shallow: no deeper state of its hole was found, and a hydrogen-like model with a calculated band mass of 0.22 free-electron masses binds it by under 0.01 eV. No positive state was found to be stable in the gap (though the crossing (+1/−1) lies only 0.25 eV inside the valence band).", "Counting from the valence-band top, the study from r²SCAN+rVV10's energies, in HSE06's gap of 0.84 eV on r²SCAN's structure, has (0/−1) shallow, under 0.01 eV from the valence-band top by a hydrogen-like model.", "At a charge of −1, it has 6 Te at 2.93 to 3.46 Å, where Bi had 6 Te at 3.05 to 3.25 Å.", "At a charge of +1 it can rearrange, but the best such structure that was found misses being stable by 0.50 eV where it comes nearest: it has 5 Te at 2.78 to 3.25 Å, where Bi had 6 Te at 3.05 to 3.25 Å (of which 1 Te is now 4.13 Å away), and lies 1.0 Å off the site, and one Te atom has moved 1.2 Å towards the defect's site, and two Te have formed a bond of 2.82 Å.", "In HSE06 some of the charge is in a band at a charge of 0, so that state is left out.", "The defect's own relaxation in HSE06 gained 0.02 eV at +1 and 0.01 eV at −1.", "These further numbers aren't settled. A state at a charge of 0 isn't counted, since some of the charge is in a band. If it is counted, then by HSE06's own states, at +1, 0 and −1, (0/−1) lies 0.19 eV inside the valence band. The energy of so spread a hole depends on the cell. At its one k-point, the perfect crystal's highest filled level lies 0.29 eV below the valence-band top, and the hole gains up to 0.07 eV by exchange with itself.", "A shallow level's depth isn't the hybrid's own, since the model takes the mass and permittivity that the study in r²SCAN used."], "on DD-RSH-CAM": ["Our DFT code then relaxed the perfect cell and three of the defect's structures in DD-RSH-CAM, on the same lattice but without dispersion forces. The perfect cell's atoms hardly moved. The valence-band top and the gap of 0.70 eV are DD-RSH-CAM's by our DFT code for the crystal's own cell, whose atoms were relaxed likewise, but on a k-mesh and with its symmetry kept. That hardly changed the gap. DD-RSH-CAM's share of exact exchange falls from 100% at short range to 4% at long range, which is the inverse of the crystal's electronic permittivity, and is half way between at 0.4 Å.", "At each structure's end our DFT code searched for a lower electronic state, with the net spin free. The atoms were held in that search, so it can miss a state that is lower only once they have moved. For the states that count it found none more than 0.03 eV lower.", "With r²SCAN+rVV10, VASP also relaxed the states that are stable or nearly so in a larger supercell, of 95 atoms whose images lie 15.2 Å apart, and corrected them likewise. That changed their energies by −0.13 eV at −1. In that cell they and the perfect crystal were last relaxed with four k-points in place of one, which by itself changed their energies by up to 0.13 eV. DD-RSH-CAM wasn't run in that cell, and its energies at those charges are given the same changes. Any other charge takes the change of the nearest one that was repeated.", "As the Fermi level rises through the gap, the defect's charge goes from 0 to −1. (0/−1) is shallow: no deeper state of its hole was found, and a hydrogen-like model with a calculated band mass of 0.22 free-electron masses binds it by under 0.01 eV. No positive state was found to be stable in the gap (though the crossing (+1/−1) lies only 0.41 eV inside the valence band).", "Counting from the valence-band top, the study from r²SCAN+rVV10's energies, in HSE06's gap of 0.8 eV, has (0/−1) shallow, under 0.01 eV from the valence-band top by a hydrogen-like model.", "At a charge of −1, it has 6 Te at 2.94 to 3.46 Å, where Bi had 6 Te at 3.06 to 3.26 Å.", "In DD-RSH-CAM some of the charge is in a band at a charge of 0, so that state is left out.", "The defect's own relaxation in DD-RSH-CAM gained 0.01 eV at +1 and 0.01 eV at −1.", "These further numbers aren't settled. A state at a charge of 0 isn't counted, since some of the charge is in a band. If it is counted, then by DD-RSH-CAM's own states, at +1, 0 and −1, (0/−1) lies 0.23 eV inside the valence band. The energy of so spread a hole depends on the cell. At its one k-point, the perfect crystal's highest filled level lies 0.32 eV below the valence-band top, and the hole gains up to 0.07 eV by exchange with itself.", "A shallow level's depth isn't the hybrid's own, since the model takes the mass and permittivity that the study in r²SCAN used."]}, "run_times": ["HSE06 single point, with a search for lower states, in our DFT code (50 atoms): 195 s on 8 vCPUs (AMD EPYC).", "HSE06 relaxation, with a search for lower states, in our DFT code (50 atoms): 16 s on one H200.", "HSE06 band edges of the host in our DFT code, 2 runs (5 atoms): 8 to 13 s each on 16 vCPUs (AMD EPYC, Intel Xeon).", "HSE06 relaxation of the host's own cell in our DFT code (5 atoms): 56 s on 8 vCPUs (Intel Xeon).", "HSE06 relaxation, with a search for lower states, in our DFT code, 3 runs (50 atoms): 299 to 735 s each on 8 vCPUs (AMD EPYC, Intel Xeon).", "DD-RSH-CAM single point, with a search for lower states, in our DFT code (50 atoms): 228 s on 8 vCPUs (AMD EPYC).", "DD-RSH-CAM relaxation, with a search for lower states, in our DFT code, 4 runs (50 atoms): 136 to 665 s each on 8 vCPUs (AMD EPYC, Intel Xeon).", "DD-RSH-CAM band edges of the host in our DFT code (5 atoms): 8 s on 16 vCPUs (AMD EPYC).", "DD-RSH-CAM relaxation of the host's own cell in our DFT code (5 atoms): 15 s on 8 vCPUs (AMD EPYC).", "HSE06 single point of a reference in our DFT code, 2 runs (2 atoms): 16 to 17 s each on 8 vCPUs (AMD EPYC).", "r²SCAN+rVV10 single point, with a search for lower states, in our DFT code, 2 runs (50 atoms): 112 to 145 s each on 8 vCPUs (Intel Xeon).", "r²SCAN+rVV10 single point of a reference in our DFT code, 2 runs (2 atoms): 4 s each on 8 vCPUs (AMD EPYC)."]}